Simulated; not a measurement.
{"formula": "Ba2V5O9", "space_group": "P4/mmm", "property": "plasma frequency and Fermi velocity", "method": {"name": "r²SCAN+U (U = 1 eV on V)", "program": "The DFT code and BoltzTraP2 26.3.1", "known_error": "In our tests on 28 metals, its plasma frequencies missed the measured ones by 13% in the median and were mostly too high, most of all in the magnets Fe and FeSn, at 1.7 and 2.6 times the measured."}, "notes": ["BoltzTraP2 interpolated the bands from 162 irreducible k-points. The sums over the Fermi surface are at 300 K, without spin–orbit coupling. The plasma frequency is Drude's, unscreened. All electrons are taken to have one mean free path λ, which isn't calculated. Correlations that make electrons heavier are left out.", "These figures depend on the U, and this method can leave a real Mott insulator metallic.", "These are the figures of the magnetic order that is given, and can change much with that order.", "The remaining notes are on the crystal's structure and ground state.", "r²SCAN+U can choose the wrong magnetic order, or give one to a crystal that really has none."], "caution": "Some of these results are doubtful; see the notes after them.", "values": {"plasma_frequency_eV": 1.13, "rms_fermi_velocity_1e5_m_per_s": 2.49, "resistivity_times_mean_free_path_1e-16_ohm_m2": 101, "lowest_plasma_frequency_eV": 0.01, "highest_plasma_frequency_eV": 1.39, "resistivity_times_mean_free_path_along_best_axis_1e-16_ohm_m2": 67.1, "resistivity_times_mean_free_path_along_worst_axis_1e-16_ohm_m2": null}, "structure": {"cell": {"a": 3.993, "c": 11.933}, "sites": [["Ba", "2g", 0, 0, 0.1613], ["V", "1c", 0.5, 0.5, 0], ["V", "2e", 0, 0.5, 0.5], ["V", "2h", 0.5, 0.5, 0.3247], ["O", "1b", 0, 0, 0.5], ["O", "2f", 0, 0.5, 0], ["O", "2h", 0.5, 0.5, 0.158], ["O", "4i", 0, 0.5, 0.3369]], "relaxed_in": "r²SCAN+U (U = 1 eV on V)", "starting_structure": "a guess, made by putting other elements into another crystal's structure, and relaxing or resizing it with learned potentials"}, "ground_state": {"method": "r²SCAN+U", "program": "dft", "energy_above_hull_meV_per_atom": 106, "magnetic_order": "antiferromagnetic", "kind_of_order_is_decided_in_this_method": false}, "notes_on_the_results": {"notes": ["The plasma frequency is 1.39 eV in the ab plane and 0.01 along c, with a root mean square of 1.13.", "The resistivity times λ is 67.1 × 10⁻¹⁶ Ω m² in the ab plane and over 100000 along c, with a harmonic mean of 101. A product of over 999 isn't given as a value, since it is only rough, and the k-mesh's noise can make it far too low.", "A plasma frequency under 0.2 eV may be mostly the k-mesh's noise.", "In this method it has few carriers, whose number rests on a slight overlap of the bands, so these figures are only rough.", "The remaining notes are on the crystal's structure and ground state.", "The lowest calculated mixture of competing phases rests on the fitted energy of V, with which that metal's compounds are usually off by 0.1 eV for each of its atoms, and seldom by over 0.3. Alloys and other metal-rich compounds of V are left out in r²SCAN+U, and one of them might lower the mixture.", "The magnetic order is undecided, since the states that were compared may fill their orbitals differently.", "The V ions lie on a symmetry axis and, by a rough count from the net moment, may have their d level partly filled, and no run started from a Jahn–Teller distortion that alternates from ion to ion. So r²SCAN+U could have missed a gap that needs such a distortion, or an order of the orbitals or charges.", "In its magnetic order, a distortion shifts atoms by up to 0.02 Å, which is averaged out in the structure that is given.", "The crystal comes out as a metal with its U, which suits insulators: a U favours moments, and an order of charges or orbitals that would open a gap can be missed."]}, "run_times": {"this_property": ["r²SCAN+U single point with band energies, 5 runs (32 atoms, 256 k-points, spin-polarised): from 83 s (bands at 36 k-points) to 4.3 min (bands at 320 k-points) on 16 vCPUs (AMD EPYC), summing to 15 min.", "BoltzTraP2, band interpolation and Boltzmann transport, 3 runs (32 atoms, 10 bands): from 3 s (36 irreducible k-points) to 4 s (162 irreducible k-points) on 4 vCPUs (AMD EPYC), summing to 10 s.", "Together these used 4.0 vCPU-hours."]}}